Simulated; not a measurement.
{"formula": "Sc2MgAg2", "space_group": "P4/mbm", "property": "plasma frequency and Fermi velocity", "method": {"name": "r²SCAN", "program": "The DFT code and BoltzTraP2 26.3.1", "known_error": "In our tests on 28 metals, its plasma frequencies missed the measured ones by 13% in the median and were mostly too high, most of all in the magnets Fe and FeSn, at 1.7 and 2.6 times the measured."}, "notes": ["BoltzTraP2 interpolated the bands from 660 irreducible k-points. The sums over the Fermi surface are at 300 K, without spin–orbit coupling. The plasma frequency is Drude's, unscreened. All electrons are taken to have one mean free path λ, which isn't calculated. Correlations that make electrons heavier are left out."], "structure": {"cell": {"a": 7.77, "c": 3.461}, "sites": [["Sc", "4g", 0.1638, 0.6638, 0], ["Mg", "2b", 0, 0, 0.5], ["Ag", "4h", 0.3681, 0.8681, 0.5]], "relaxed_in": "r²SCAN", "starting_structure": "a calculated one from the Alexandria database"}, "values": {"plasma_frequency_eV": 3.79, "rms_fermi_velocity_1e5_m_per_s": 3.24, "resistivity_times_mean_free_path_1e-16_ohm_m2": 12.6, "lowest_plasma_frequency_eV": 3.28, "highest_plasma_frequency_eV": 4.65, "resistivity_times_mean_free_path_along_best_axis_1e-16_ohm_m2": 8.79, "resistivity_times_mean_free_path_along_worst_axis_1e-16_ohm_m2": 16.1}, "ground_state": {"method": "r²SCAN", "program": "dft", "energy_above_hull_meV_per_atom": 8, "magnetic_order": "none"}, "notes_on_the_results": {"notes": ["The plasma frequency is 3.28 eV in the ab plane and 4.65 along c, with a root mean square of 3.79. On their own k-mesh, these sums have 1.10 states per eV and atom at the Fermi level.", "The resistivity times λ is 16.1 × 10⁻¹⁶ Ω m² in the ab plane and 8.79 along c, with a harmonic mean of 12.6."]}, "run_times": {"this_property": ["r²SCAN single point with band energies (10 atoms, 275 k-points, bands at 48 k-points): 19 s on 4 vCPUs (AMD EPYC).", "r²SCAN single point with band energies, 6 runs (10 atoms, 275 k-points): from 10 s (bands at 110 k-points) to 17 s (bands at 660 k-points) on 16 vCPUs (AMD EPYC), summing to 78 s.", "BoltzTraP2, band interpolation and Boltzmann transport, 4 runs (10 atoms, 7 bands): from 4 s (48 irreducible k-points) to 7 s (660 irreducible k-points) on 4 vCPUs (AMD EPYC), summing to 21 s.", "Together these used 23 vCPU-minutes."]}}